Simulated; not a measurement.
{"series": "Si on Ga in GaAlAs₂", "what_changes": "the dopant's concentration, and with it the shape of its ordered array", "about": "These values are gathered from the members' own records, and the series may have further members that aren't given here. A pair of members is compared in the methods that have both. The methods disagree on it if two put it in opposite orders, each by more than any stated margin, and it's otherwise too close to tell if one is within that margin. Signs are counted likewise. A percentage is null where the mean size is within the margin. Agreement between methods doesn't show that they're right.", "quantities": [{"quantity": "free electrons for each dopant, with holes negative", "methods_and_checks": ["Plane-wave PAW calculations in VASP 6.6.1 (our patched build) of ordered supercells with the undoped lattice, on r²SCAN's structures (with rVV10 in a layered host), with no spin–orbit coupling. Our own script unfolds their bands onto the host's."], "members": [{"member": "3.12% of the Ga sites (3.4×10²⁰ cm⁻³)", "r²SCAN": 1.0, "TASK": 1.0, "LAK": 1.0}, {"member": "6.25% of the Ga sites (6.8×10²⁰ cm⁻³)", "HSE06": 1.0, "r²SCAN": 1.0, "TASK": 1.0, "LAK": 1.0}, {"member": "12.5% of the Ga sites (1.4×10²¹ cm⁻³)", "HSE06": 1.0, "r²SCAN": 1.0, "TASK": 1.0, "LAK": 1.0}], "agreement": {"margin": 0.15, "all methods": {"on_each_member's_sign": {"agree": 3, "disagree": 0}, "on_each_pair's_order": {"agree": 0, "disagree": 0, "too_close_to_tell": 3}}, "TASK against r²SCAN": {"on_each_member's_sign": {"agree": 3, "disagree": 0}, "on_each_pair's_order": {"agree": 0, "disagree": 0, "too_close_to_tell": 3}, "mean_difference": 0.0, "mean_absolute_difference_as_percent_of_the_mean_size": 0.0, "mean_absolute_difference_in_changes_between_members_as_percent_of_their_mean_size": null}, "LAK against r²SCAN": {"on_each_member's_sign": {"agree": 3, "disagree": 0}, "on_each_pair's_order": {"agree": 0, "disagree": 0, "too_close_to_tell": 3}, "mean_difference": 0.0, "mean_absolute_difference_as_percent_of_the_mean_size": 0.0, "mean_absolute_difference_in_changes_between_members_as_percent_of_their_mean_size": null}, "HSE06 against r²SCAN": {"on_each_member's_sign": {"agree": 2, "disagree": 0}, "on_each_pair's_order": {"agree": 0, "disagree": 0, "too_close_to_tell": 1}, "mean_difference": 0.0, "mean_absolute_difference_as_percent_of_the_mean_size": 0.0, "mean_absolute_difference_in_changes_between_members_as_percent_of_their_mean_size": null}}}, {"quantity": "the change in the gap between the host's band edges, at the undoped lattice, in eV", "methods_and_checks": ["Plane-wave PAW calculations in VASP 6.6.1 (our patched build) of ordered supercells with the undoped lattice, on r²SCAN's structures (with rVV10 in a layered host), with no spin–orbit coupling. Our own script unfolds their bands onto the host's. None of these functionals has the carriers' dynamical screening, which narrows a real doped crystal's gap, and only the hybrid has part of their exchange. The gap's narrowing by carriers missed our check: for Si in β-Ga₂O₃ and Zn in GaAs, HSE06 gave only about 12% of that inferred from measurements, and the meta-GGAs about 5%. For 11 isovalent dopants in tetrahedral hosts and In₂O₃, HSE06's change of gap, with the lattice free, always had the measured sign, and a median error of 0.02 eV, or 18% (15 to 34% in the meta-GGAs). It missed our check on the differences between one host's dopants. The array's shape matters. For 147 dopants in two shapes of cell, scaled to one concentration, r²SCAN's change of gap differed by a median of 0.012 eV (28% of it), and for one in ten by over 0.04 eV, or more than its own size. The edges are the host's own, at Γ and at R, and each is the mean of any states that the dopant splits, at one k-point of the cell. Its own states, a split-off one or another valley may lie further into the gap."], "members": [{"member": "3.12% of the Ga sites (3.4×10²⁰ cm⁻³)", "r²SCAN": -0.047, "TASK": -0.051, "LAK": -0.052}, {"member": "6.25% of the Ga sites (6.8×10²⁰ cm⁻³)", "HSE06": -0.088, "r²SCAN": -0.059, "TASK": -0.07, "LAK": -0.067}, {"member": "12.5% of the Ga sites (1.4×10²¹ cm⁻³)", "HSE06": -0.124, "r²SCAN": -0.097, "TASK": -0.116, "LAK": -0.11}], "agreement": {"margin": 0.01, "all methods": {"on_each_member's_sign": {"agree": 3, "disagree": 0}, "on_each_pair's_order": {"agree": 3, "disagree": 0}}, "TASK against r²SCAN": {"on_each_member's_sign": {"agree": 3, "disagree": 0}, "on_each_pair's_order": {"agree": 3, "disagree": 0}, "mean_difference": -0.0113, "mean_absolute_difference_as_percent_of_the_mean_size": 16.7, "mean_absolute_difference_in_changes_between_members_as_percent_of_their_mean_size": 30.0}, "LAK against r²SCAN": {"on_each_member's_sign": {"agree": 3, "disagree": 0}, "on_each_pair's_order": {"agree": 3, "disagree": 0}, "mean_difference": -0.00867, "mean_absolute_difference_as_percent_of_the_mean_size": 12.8, "mean_absolute_difference_in_changes_between_members_as_percent_of_their_mean_size": 16.0}, "HSE06 against r²SCAN": {"on_each_member's_sign": {"agree": 2, "disagree": 0}, "on_each_pair's_order": {"agree": 1, "disagree": 0}, "mean_difference": -0.028, "mean_absolute_difference_as_percent_of_the_mean_size": 35.9, "mean_absolute_difference_in_changes_between_members_as_percent_of_their_mean_size": 5.3}}}, {"quantity": "the Fermi level's depth into the conduction band, in eV", "methods_and_checks": ["Plane-wave PAW calculations in VASP 6.6.1 (our patched build) of ordered supercells with the undoped lattice, on r²SCAN's structures (with rVV10 in a layered host), with no spin–orbit coupling. Our own script unfolds their bands onto the host's. The rise of the absorption edge, or of the Fermi level over the valence edge, missed our check: for 10 donors in oxides and GaN, HSE06's was always above the measured one, by a median of 0.24 eV, or 82%, and the meta-GGAs' by 0.23 to 0.29 eV. It had the right order in 39 of the 41 pairs of one lab's samples that differ by over 0.05 eV. Between two shapes of cell, for 120 donors and acceptors in r²SCAN, the dopant's effect on the Fermi level differed by a median of 0.006 eV (2% of its depth), and for one in ten by over 0.04 eV (9%). Its effect on the mass differed by under 4% of the mass for nine in ten."], "members": [{"member": "3.12% of the Ga sites (3.4×10²⁰ cm⁻³)", "r²SCAN": 0.344, "TASK": 0.344, "LAK": 0.297}, {"member": "6.25% of the Ga sites (6.8×10²⁰ cm⁻³)", "HSE06": 0.416, "r²SCAN": 0.439, "TASK": 0.451, "LAK": 0.393}, {"member": "12.5% of the Ga sites (1.4×10²¹ cm⁻³)", "HSE06": 0.491, "r²SCAN": 0.532, "TASK": 0.558, "LAK": 0.475}], "agreement": {"margin": 0.03, "all methods": {"on_each_member's_sign": {"agree": 3, "disagree": 0}, "on_each_pair's_order": {"agree": 3, "disagree": 0}}, "TASK against r²SCAN": {"on_each_member's_sign": {"agree": 3, "disagree": 0}, "on_each_pair's_order": {"agree": 3, "disagree": 0}, "mean_difference": 0.0127, "mean_absolute_difference_as_percent_of_the_mean_size": 2.9, "mean_absolute_difference_in_changes_between_members_as_percent_of_their_mean_size": 13.8}, "LAK against r²SCAN": {"on_each_member's_sign": {"agree": 3, "disagree": 0}, "on_each_pair's_order": {"agree": 3, "disagree": 0}, "mean_difference": -0.05, "mean_absolute_difference_as_percent_of_the_mean_size": 11.4, "mean_absolute_difference_in_changes_between_members_as_percent_of_their_mean_size": 5.9}, "HSE06 against r²SCAN": {"on_each_member's_sign": {"agree": 2, "disagree": 0}, "on_each_pair's_order": {"agree": 1, "disagree": 0}, "mean_difference": -0.032, "mean_absolute_difference_as_percent_of_the_mean_size": 6.6, "mean_absolute_difference_in_changes_between_members_as_percent_of_their_mean_size": 19.4}}}, {"quantity": "the electrons' optical mass, in free electron masses", "methods_and_checks": ["Plane-wave PAW calculations in VASP 6.6.1 (our patched build) of ordered supercells with the undoped lattice, on r²SCAN's structures (with rVV10 in a layered host), with no spin–orbit coupling. Our own script unfolds their bands onto the host's. The masses missed our check against measured plasma energies: for 10 pairs of host and dopant, HSE06's median error was 32%, and the meta-GGAs' 19 to 34%. In HSE06, Mo in In₂O₃ got no mass, and counts as a miss. P in Ge was within 1%, Sn in In₂O₃ about 10% too light, C in GaAs 45% too heavy, and Nb in SrTiO₃ 65% too light. Two labs' masses for Al in ZnO themselves differ by a factor of 1.8. Between two shapes of cell, for 120 donors and acceptors in r²SCAN, the dopant's effect on the Fermi level differed by a median of 0.006 eV (2% of its depth), and for one in ten by over 0.04 eV (9%). Its effect on the mass differed by under 4% of the mass for nine in ten."], "members": [{"member": "3.12% of the Ga sites (3.4×10²⁰ cm⁻³)", "r²SCAN": 0.286, "TASK": 0.286, "LAK": 0.315}, {"member": "6.25% of the Ga sites (6.8×10²⁰ cm⁻³)", "HSE06": 0.328, "r²SCAN": 0.34, "TASK": 0.347, "LAK": 0.354}, {"member": "12.5% of the Ga sites (1.4×10²¹ cm⁻³)", "HSE06": 0.353, "r²SCAN": 0.367, "TASK": 0.38, "LAK": 0.386}], "agreement": {"margin": 0.03, "all methods": {"on_each_member's_sign": {"agree": 3, "disagree": 0}, "on_each_pair's_order": {"agree": 2, "disagree": 0, "too_close_to_tell": 1}}, "TASK against r²SCAN": {"on_each_member's_sign": {"agree": 3, "disagree": 0}, "on_each_pair's_order": {"agree": 2, "disagree": 0, "too_close_to_tell": 1}, "mean_difference": 0.00667, "mean_absolute_difference_as_percent_of_the_mean_size": 2.0, "mean_absolute_difference_in_changes_between_members_as_percent_of_their_mean_size": 16.0}, "LAK against r²SCAN": {"on_each_member's_sign": {"agree": 3, "disagree": 0}, "on_each_pair's_order": {"agree": 2, "disagree": 0, "too_close_to_tell": 1}, "mean_difference": 0.0207, "mean_absolute_difference_as_percent_of_the_mean_size": 6.2, "mean_absolute_difference_in_changes_between_members_as_percent_of_their_mean_size": 18.5}, "HSE06 against r²SCAN": {"on_each_member's_sign": {"agree": 2, "disagree": 0}, "on_each_pair's_order": {"agree": 0, "disagree": 0, "too_close_to_tell": 1}, "mean_difference": -0.013, "mean_absolute_difference_as_percent_of_the_mean_size": 3.7, "mean_absolute_difference_in_changes_between_members_as_percent_of_their_mean_size": null}}}, {"quantity": "the electrons' optical mass over that of the undoped host's rigid bands with as many, less one, in %", "methods_and_checks": ["Plane-wave PAW calculations in VASP 6.6.1 (our patched build) of ordered supercells with the undoped lattice, on r²SCAN's structures (with rVV10 in a layered host), with no spin–orbit coupling. Our own script unfolds their bands onto the host's. Between two shapes of cell, for 120 donors and acceptors in r²SCAN, the dopant's effect on the Fermi level differed by a median of 0.006 eV (2% of its depth), and for one in ten by over 0.04 eV (9%). Its effect on the mass differed by under 4% of the mass for nine in ten."], "members": [{"member": "3.12% of the Ga sites (3.4×10²⁰ cm⁻³)", "r²SCAN": 4.0, "TASK": 2.0, "LAK": 2.0}, {"member": "6.25% of the Ga sites (6.8×10²⁰ cm⁻³)", "HSE06": 1.0, "r²SCAN": 4.0, "TASK": 3.0, "LAK": 0.0}, {"member": "12.5% of the Ga sites (1.4×10²¹ cm⁻³)", "HSE06": 0.0, "r²SCAN": 0.0, "TASK": 0.0, "LAK": 0.0}], "agreement": {"margin": 8.0, "all methods": {"on_each_member's_sign": {"agree": 0, "disagree": 0, "too_close_to_tell": 3}, "on_each_pair's_order": {"agree": 0, "disagree": 0, "too_close_to_tell": 3}}, "TASK against r²SCAN": {"on_each_member's_sign": {"agree": 0, "disagree": 0, "too_close_to_tell": 3}, "on_each_pair's_order": {"agree": 0, "disagree": 0, "too_close_to_tell": 3}, "mean_difference": -1.0, "mean_absolute_difference_as_percent_of_the_mean_size": null, "mean_absolute_difference_in_changes_between_members_as_percent_of_their_mean_size": null}, "LAK against r²SCAN": {"on_each_member's_sign": {"agree": 0, "disagree": 0, "too_close_to_tell": 3}, "on_each_pair's_order": {"agree": 0, "disagree": 0, "too_close_to_tell": 3}, "mean_difference": -2.0, "mean_absolute_difference_as_percent_of_the_mean_size": null, "mean_absolute_difference_in_changes_between_members_as_percent_of_their_mean_size": null}, "HSE06 against r²SCAN": {"on_each_member's_sign": {"agree": 0, "disagree": 0, "too_close_to_tell": 2}, "on_each_pair's_order": {"agree": 0, "disagree": 0, "too_close_to_tell": 1}, "mean_difference": -1.5, "mean_absolute_difference_as_percent_of_the_mean_size": null, "mean_absolute_difference_in_changes_between_members_as_percent_of_their_mean_size": null}}}, {"quantity": "the rise of the vertical absorption edge with electrons, at the undoped lattice, in eV", "methods_and_checks": ["Plane-wave PAW calculations in VASP 6.6.1 (our patched build) of ordered supercells with the undoped lattice, on r²SCAN's structures (with rVV10 in a layered host), with no spin–orbit coupling. Our own script unfolds their bands onto the host's. None of these functionals has the carriers' dynamical screening, which narrows a real doped crystal's gap, and only the hybrid has part of their exchange. The rise of the absorption edge, or of the Fermi level over the valence edge, missed our check: for 10 donors in oxides and GaN, HSE06's was always above the measured one, by a median of 0.24 eV, or 82%, and the meta-GGAs' by 0.23 to 0.29 eV. It had the right order in 39 of the 41 pairs of one lab's samples that differ by over 0.05 eV."], "members": [{"member": "3.12% of the Ga sites (3.4×10²⁰ cm⁻³)", "r²SCAN": 0.237, "LAK": 0.111}, {"member": "6.25% of the Ga sites (6.8×10²⁰ cm⁻³)", "HSE06": 0.281, "r²SCAN": 0.309, "LAK": 0.185}, {"member": "12.5% of the Ga sites (1.4×10²¹ cm⁻³)", "HSE06": 0.327, "r²SCAN": 0.371, "LAK": 0.232}], "agreement": {"margin": 0.03, "all methods": {"on_each_member's_sign": {"agree": 3, "disagree": 0}, "on_each_pair's_order": {"agree": 3, "disagree": 0}}, "LAK against r²SCAN": {"on_each_member's_sign": {"agree": 3, "disagree": 0}, "on_each_pair's_order": {"agree": 3, "disagree": 0}, "mean_difference": -0.13, "mean_absolute_difference_as_percent_of_the_mean_size": 42.4, "mean_absolute_difference_in_changes_between_members_as_percent_of_their_mean_size": 11.2}, "HSE06 against r²SCAN": {"on_each_member's_sign": {"agree": 2, "disagree": 0}, "on_each_pair's_order": {"agree": 1, "disagree": 0}, "mean_difference": -0.036, "mean_absolute_difference_as_percent_of_the_mean_size": 10.6, "mean_absolute_difference_in_changes_between_members_as_percent_of_their_mean_size": 25.8}}}, {"quantity": "the change in the gap once the lattice is free, in eV", "methods_and_checks": ["Plane-wave PAW calculations in VASP 6.6.1 (our patched build) of ordered supercells with the undoped lattice, on r²SCAN's structures (with rVV10 in a layered host), with no spin–orbit coupling. Our own script unfolds their bands onto the host's. None of these functionals has the carriers' dynamical screening, which narrows a real doped crystal's gap, and only the hybrid has part of their exchange. The gap's narrowing by carriers missed our check: for Si in β-Ga₂O₃ and Zn in GaAs, HSE06 gave only about 12% of that inferred from measurements, and the meta-GGAs about 5%. For 11 isovalent dopants in tetrahedral hosts and In₂O₃, HSE06's change of gap, with the lattice free, always had the measured sign, and a median error of 0.02 eV, or 18% (15 to 34% in the meta-GGAs). It missed our check on the differences between one host's dopants. The array's shape matters. For 147 dopants in two shapes of cell, scaled to one concentration, r²SCAN's change of gap differed by a median of 0.012 eV (28% of it), and for one in ten by over 0.04 eV, or more than its own size. The edges are the host's own, at Γ and at R, and each is the mean of any states that the dopant splits, at one k-point of the cell. Its own states, a split-off one or another valley may lie further into the gap. To that is added the undoped host's change of gap, in r²SCAN, under the strain that would free the doped cell."], "members": [{"member": "6.25% of the Ga sites (6.8×10²⁰ cm⁻³)", "HSE06": -0.088, "r²SCAN": -0.059, "TASK": -0.07, "LAK": -0.067}, {"member": "12.5% of the Ga sites (1.4×10²¹ cm⁻³)", "HSE06": -0.12, "r²SCAN": -0.093, "TASK": -0.112, "LAK": -0.105}], "agreement": {"margin": 0.01, "all methods": {"on_each_member's_sign": {"agree": 2, "disagree": 0}, "on_each_pair's_order": {"agree": 1, "disagree": 0}}, "r²SCAN against HSE06": {"on_each_member's_sign": {"agree": 2, "disagree": 0}, "on_each_pair's_order": {"agree": 1, "disagree": 0}, "mean_difference": 0.028, "mean_absolute_difference_as_percent_of_the_mean_size": 26.9, "mean_absolute_difference_in_changes_between_members_as_percent_of_their_mean_size": 6.3}, "TASK against HSE06": {"on_each_member's_sign": {"agree": 2, "disagree": 0}, "on_each_pair's_order": {"agree": 1, "disagree": 0}, "mean_difference": 0.013, "mean_absolute_difference_as_percent_of_the_mean_size": 12.5, "mean_absolute_difference_in_changes_between_members_as_percent_of_their_mean_size": 31.2}, "LAK against HSE06": {"on_each_member's_sign": {"agree": 2, "disagree": 0}, "on_each_pair's_order": {"agree": 1, "disagree": 0}, "mean_difference": 0.018, "mean_absolute_difference_as_percent_of_the_mean_size": 17.3, "mean_absolute_difference_in_changes_between_members_as_percent_of_their_mean_size": 18.7}}}, {"quantity": "the lattice's mean linear strain over the dopants' density, in Å³", "methods_and_checks": ["r²SCAN in VASP 6.6.1 (our patched build): the stress of an ordered supercell, relaxed at the undoped lattice, over the host's stiffness. Against measured lattices, for 17 dopants in Si, Ge, diamond, GaAs, GaSb and two oxides, the median error in the strain over the dopants' density was 0.25 Å³, or 9%, with every sign right, which passed our check. In those oxides, Nb's in SrTiO₃ was 1% too large, and Sn's in In₂O₃ 37% too small. It has no layered host. "], "members": [{"member": "6.25% of the Ga sites (6.8×10²⁰ cm⁻³)", "r²SCAN": 0.08}, {"member": "12.5% of the Ga sites (1.4×10²¹ cm⁻³)", "r²SCAN": -0.28}]}]}